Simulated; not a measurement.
{"formula": "Cu2MgO3", "space_group": "Pmmn", "property": "barrier to an ion's migration", "of": {"ion": "Mg", "charge": 2, "mechanism": "interstitial", "path": "the easiest"}, "method": {"name": "a search for hops in the learned potential PET-OMat, which gave no path to be calculated in r²SCAN", "program": "UPET 0.3.1 and ASE 3.30", "known_error": "For insulators' own interstitials we have compared only four barriers with measurements, and plain r²SCAN was 0.2 to 0.4 eV too low for F in three fluorites, and 0.06 for Ag in AgBr; none of those tests was on a magnet."}, "notes": ["Within one search, any second potential only recalculates the energies, with no atom moved, and its figures aren't given here.", "The remaining notes are on the crystal's structure and ground state.", "r²SCAN can choose the wrong magnetic order, or give one to a crystal that really has none."], "caution": "The crystal's structure or ground state is in some doubt; see the notes after the results.", "structure": {"origin_choice": 2, "cell": {"a": 4.001, "b": 9.383, "c": 3.184}, "sites": [["Cu", "4e", 0.25, 0.5868, 0.1646], ["Mg", "2a", 0.25, 0.25, 0.3815], ["O", "2b", 0.25, 0.75, 0.5233], ["O", "4e", 0.25, 0.097, 0.8897]], "relaxed_in": "r²SCAN", "starting_structure": "a measured one from the Crystallography Open Database"}, "values": {"barrier_eV": null}, "ground_state": {"method": "r²SCAN", "program": "dft", "energy_above_hull_meV_per_atom": 35, "magnetic_order": "antiferromagnetic"}, "notes_on_the_results": {"notes": ["No barrier is given, since in the learned potential PET-OMat the extra Mg takes a site of Cu and pushes that atom out, which would then move on in its place.", "The search ran in the learned potential PET-OMat, in a supercell of 72 atoms that repeats every 8.0 Å, with the crystal's lattice held. The interstitial and its saddles were then relaxed again in a cell of 288 atoms (14.0 Å), whose energies are given. The potential has no notion of charge.", "The interstitial is at (0.25, 0.60, 0.12), with 5 O at 2.00 to 2.19 Å, 1 more O at 2.91 Å, 5 Cu at 2.78 to 3.05 Å and 5 Mg at 2.93 to 3.34 Å (2 atoms of Cu have moved up to 2.8 Å).", "Energies are counted from the interstitial's lowest form. The lowest hops are one of 4.00 Å along a, with its saddle at 1.16 eV; one of 2.88 Å along b, at 1.56 eV; one of 4.29 Å, at 1.56 eV; one of 3.18 Å along c, at 1.62 eV in the smaller cell; one of 2.80 Å, at 1.98 eV. A saddle that is given only for the smaller cell couldn't be followed into the larger. Of 16 candidate hops, 11 were followed to a saddle.", "As the potential relaxes them, without DFT, the hops that it followed to a saddle cross the crystal along a at 1.16 eV, which fails a check and may be far off. That figure doesn't count as a value. Every barrier, place, length and energy here, but the perfect crystal's, comes from structures that the learned potential relaxed and DFT didn't.", "The remaining notes are on the crystal's structure and ground state.", "Without a U, the gap in r²SCAN of a compound with moments on an open d shell can be several times too narrow."]}, "run_times": {"this_property": ["The learned potential PET-OMat, relaxations and nudged elastic bands for an interstitial's hops, then single points of the smaller cell in MACE-MPA-0 (73 atoms, at least 11 paths, minima and saddles relaxed again with 289 atoms): 4.5 h on 16 vCPUs (AMD EPYC)."]}}